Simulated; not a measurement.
{"formula": "Tl4PoCl2", "space_group": "I-42d", "property": "relaxed structure and formation energy", "method": {"name": "r²SCAN+rVV10", "program": "our DFT code", "known_error": "On compounds with a large volume per atom in our tests, it missed measured formation enthalpies by 0.06 eV per atom and volumes by 1.7% on average."}, "notes": ["A learned potential took the relaxation's first steps, and DFT finished it. No distortion of lower symmetry was looked for, except any that an order of spins or orbitals brings, so the crystal may be unstable against one.", "The values with spin–orbit coupling rest on a further run, with no atom moved. All the others leave it out. In our tests on six compounds, our DFT code and VASP differed by 0.01 eV per atom on average in the coupling's effect on the formation energy.", "The hull is built from a list of measured and predicted phases of these elements, in the same method. Most of those were relaxed by a learned potential and then loosely by DFT, which in a few left the potential's cell as it was.", "Without spin–orbit coupling, which lowers free atoms of Tl, Pb, Bi and Po, the cohesive energy is too high.", "The density takes Po's mass number as 209.", "Our list of phases has no other structure of this formula, so none was compared.", "Nearly all the compounds of Po from which the hull is built are copies of like elements' compounds, so a missing competing phase is likelier than usual.", "Polonium has no stable isotope, so this crystal is radioactive.", "Its two gaps alone don't show whether spin–orbit coupling has inverted the bands.", "Without spin–orbit coupling, the gap in r²SCAN+rVV10 of a compound of Pb, Bi or Po can be far wider than the real one, as it is in PbTe and Bi₂Te₃.", "With spin–orbit coupling a gap in r²SCAN+rVV10 is usually too narrow, unless the bands are inverted, so it needn't be nearer the real one than the gap without."], "structure": {"cell": {"a": 9.572, "c": 9.808}, "sites": [["Tl", "16e", 0.0717, 0.169, 0.3122], ["Po", "4a", 0, 0, 0], ["Cl", "8d", 0.3416, 0.25, 0.125]], "relaxed_in": "r²SCAN+rVV10", "before_relaxation": {"source": "a guess, made by putting other elements into another crystal's structure, with its cell estimated from like compounds, by learned potentials and a fit to DFT's volumes", "space_group": "I-42d", "cell": {"a": 9.729, "c": 9.924}, "sites": [["Tl", "16e", 0.0696, 0.1727, 0.3132], ["Po", "4a", 0, 0, 0], ["Cl", "8d", 0.344, 0.25, 0.125]]}}, "values": {"formation_energy_eV_per_atom": -0.773, "energy_above_hull_meV_per_atom": 22, "cohesive_energy_eV_per_atom": 2.84, "band_gap_eV": 1.12, "gap_is_direct": false, "least_direct_gap_eV": 1.28, "density_g_per_cm3": 8.11, "volume_Å3_per_atom": 32.1, "magnetic_order": "none", "formation_energy_with_spin_orbit_eV_per_atom": -0.69, "band_gap_with_spin_orbit_eV": 0.6, "least_direct_gap_with_spin_orbit_eV": 0.82, "dimensions_of_bonding": 3, "is_polar": false, "nearest_neighbours_Å": {"Tl–Cl": 3.14, "Tl–Po": 3.3}, "neighbours": {"Tl": "4 Cl at 3.14 to 3.62 Å, 2 Po at 3.30 and 3.53 Å and 2 Tl at 3.52 and 3.63 Å", "Po": "8 Tl (4 at 3.30 and 4 at 3.53 Å)", "Cl": "8 Tl at 3.14 to 3.62 Å"}, "lowest_mixture_of_other_formulas": [{"formula": "Tl5Po2Cl", "space_group": "I4/mcm", "share_of_atoms": 0.571, "formation_energy_eV_per_atom": -0.482, "structure_is_by_analogy": true}, {"formula": "TlCl", "space_group": "Pm-3m", "share_of_atoms": 0.429, "formation_energy_eV_per_atom": -1.214, "structure_is_from": "the Materials Project"}], "energy_above_that_mixture_meV_per_atom": 22}, "notes_on_the_results": {"notes": ["Through its 4 Cl, Tl shares a face with 1 Tl, edges with 5 Tl, and corners with 15 Tl (Tl–Cl–Tl 75 to 176°). That count leaves out Po.", "The formation energy is relative to hcp Tl, simple cubic Po and Cl₂ molecules.", "The relaxed crystal is itself among the listed phases, one built by analogy with a form of Tl₄TeCl₂.", "No moments survive from a start with parallel spins.", "The band gap is indirect, from a point near k = (0.07, 0.07, 0) to a point near k = (0.36, 0, 0). At their nearest, the two edges' k-points lie 0.20 Å⁻¹ apart. The least direct gap lies at a point near k = (0.32, 0, 0). Here k is in the reciprocal axes of the conventional cell."]}, "run_times": {"relaxation_and_ground_state": ["The learned potential PET-MAD, first guess at the structure, which DFT may not use (14 atoms): 10 s on 4 vCPUs (AMD EPYC).", "Our DFT code, r²SCAN+rVV10 single point, 2 runs (14 atoms): 43 s (16 k-points) and 2.1 min (3×3×3 k-mesh, spin-polarised) on 4 vCPUs (Intel Xeon).", "Our DFT code, r²SCAN+rVV10 relaxation (14 atoms, 3×3×3 k-mesh, 13 steps): 10 min on 4 vCPUs (Intel Xeon).", "Our DFT code, r²SCAN+rVV10 relaxation (14 atoms, 5×5×5 k-mesh, 2 steps): 37 s on 16 vCPUs (Intel Xeon).", "Our DFT code, r²SCAN+rVV10 single point with band energies, 2 runs (14 atoms, 3×3×3 k-mesh): 13 s (bands at 37 k-points) and 41 s (bands at 30 k-points) on 16 vCPUs.", "Our DFT code, r²SCAN+rVV10 single point with band energies (14 atoms, 3×3×3 k-mesh, bands at 18 k-points): 70 s on 4 vCPUs (Intel Xeon).", "Our DFT code, r²SCAN+rVV10+SOC single point with band energies, 2 runs (14 atoms, 16 k-points): 2.1 min (bands at 13 k-points) and 10 min (with a search for the band edges over many further k-points) on 16 vCPUs (Intel Xeon).", "Together these used 4.6 vCPU-hours."]}}